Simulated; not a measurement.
{"formula": "Sc2S3", "space_group": "R-3c", "property": "band gap under pressure", "method": {"name": "r²SCAN, from cells of slightly less and more volume with the shape and atoms relaxed, at 0 K", "program": "dft", "known_error": "In our tests of r²SCAN on nine mostly stiff crystals without moments, the gap's dE/d ln V was on average 1.0 eV from the measured one and its dE/dP 7 meV per GPa, though a soft crystal's error per GPa can be many times that."}, "notes": ["The remaining notes are on the crystal's structure and ground state.", "The gap in r²SCAN is typically 20 to 30% too narrow, by our tests."], "caution": "Some of these results are doubtful; see the notes after them.", "values": {"gap_slope_with_pressure_meV_per_GPa": -11.8, "gap_slope_with_log_volume_eV": 1.04, "least_direct_gap_slope_with_log_volume_eV": 0.88, "hydrostatic_bulk_modulus_GPa": 87.9}, "structure": {"cell": {"a": 6.452, "c": 17.621}, "sites": [["Sc", "12c", 0, 0, 0.1537], ["S", "18e", 0.3087, 0, 0.25]], "relaxed_in": "r²SCAN", "starting_structure": "a calculated one from the Alexandria database"}, "ground_state": {"method": "r²SCAN", "program": "dft", "energy_above_hull_meV_per_atom": 37, "band_gap_eV": 1.91, "magnetic_order": "none"}, "notes_on_the_results": {"notes": ["With 2% less and more volume (steps of 0.02 in ln V), and the shape and atoms relaxed, the pressure changes by +1.83 and −1.69 GPa, which is a bulk modulus of 87.9 GPa. Each 1% of volume changes a by 0.33% and c by 0.33%.", "The r²SCAN gap changes by −22 meV when squeezed and by +19 meV when stretched, so dE/d ln V is 1.04 eV and dE/dP is −11.8 meV per GPa.", "The least direct gap changes by −20 meV when squeezed and by +16 meV when stretched, so its dE/d ln V is 0.88 eV and its dE/dP is −10.0 meV per GPa.", "A slope of under 1 eV in the volume is within the method's error, so even its sign is unsure.", "The remaining notes are on the crystal's structure and ground state.", "The crystal lies 37 meV per atom above another structure of this formula, one from the Materials Project in space group Fddd."]}, "run_times": {"this_property": ["r²SCAN relaxation in a fixed cell, 5 runs (10 atoms, 6×6×6 k-mesh): from 6 s (2 steps) to 8 s (4 steps) on 16 vCPUs (AMD EPYC), summing to 35 s.", "r²SCAN single point with band energies, 3 runs (10 atoms, bands at 28 k-points): from 7 s to 8 s (both of those: 50 k-points) on 4 vCPUs (AMD EPYC), summing to 23 s.", "Together these used 11 vCPU-minutes."]}}